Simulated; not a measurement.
{"formula": "NbPd2Pt4", "space_group": "C2/m", "property": "electric field gradients and quadrupole couplings", "method": {"name": "r²SCAN", "program": "our DFT code", "known_error": "These runs use's own PAW data, which differ from the ground state's."}, "notes": ["The gradients are for atoms at rest. Vzz is the tensor's principal value of largest size. A coupling is the size of eQVzz/h, for the isotope's tabulated quadrupole moment Q (Stone, IAEA, INDC(NDS)-0833, 2021). A site's number counts its element's sites in the structure's order.", "Spin–orbit coupling is left out, which can move the gradients at and beside Pt. In our tests it moved some heavy elements' by next to nothing, and Bi's in Bi₂Se₃ by over half."], "caution": "Some of these results are doubtful; see the notes after them.", "structure": {"cell": {"a": 8.85, "b": 3.921, "c": 6.259, "beta": 98.33}, "sites": [["Nb", "2a", 0, 0, 0], ["Pd", "4i", 0.2859, 0, 0.864], ["Pt", "4i", 0.1459, 0, 0.4217], ["Pt", "4i", 0.4329, 0, 0.2835]], "relaxed_in": "r²SCAN", "starting_structure": "a calculated one from the Alexandria database"}, "values": {"sites": {"Nb": {"Vzz_1e21_V_per_m2": 2.97, "asymmetry": 0.68, "isotope": "93Nb", "quadrupole_coupling_size_MHz": 23.0, "highest_NQR_line_MHz": 3.68}, "Pd": {"Vzz_1e21_V_per_m2": -3.9, "asymmetry": 0.93, "isotope": "105Pd", "quadrupole_coupling_size_MHz": 62.2, "highest_NQR_line_MHz": 16.7}, "Pt1": {"Vzz_1e21_V_per_m2": 6.27, "asymmetry": 0.29, "Vzz_axis": "along its bonds to Nb and Pd"}, "Pt2": {"Vzz_1e21_V_per_m2": -6.87, "asymmetry": 0.3, "Vzz_axis": "at 41° to its shortest bond (to Pd)"}}}, "ground_state": {"method": "r²SCAN", "program": "our DFT code", "energy_above_hull_meV_per_atom": 58, "magnetic_order": "none"}, "notes_on_the_results": {"notes": ["By Löwdin's projections in our DFT code, Pt1's d orbitals hold 8.97 electrons, and dxy + dx²−y² − (dxz + dyz)/2 − dz² is +0.05, with z along the axis of Vzz; Pt2's d orbitals hold 8.96 electrons, and dxy + dx²−y² − (dxz + dyz)/2 − dz² is −0.05, with z along the axis of Vzz. These counts move charge from anions to cations, so they compare only between sites with like neighbours, and to about 0.03 electron. A positive imbalance makes Vzz more positive, but uneven p orbitals, which aren't counted, often outweigh it.", "The gradient at Pd, Pt1 and Pt2 is what is left of large parts that cancel. In our repeats of gradients over 0.3 × 10²¹ V/m² that passed our other checks, our DFT code's and VASP's sizes differed by over a quarter at 3 of 36 sites of Pd.", "At Nb and Pd, a coarser mesh of k-points may change the gradient by up to a quarter, or by 0.04 × 10²¹ V/m² where it is small.", "We haven't compared a gradient at Pt1 and Pt2 with measurement, so the known error doesn't cover it.", "Where the asymmetry is near 1, Vzz's sign and axis say little."]}, "run_times": {"this_property": ["Our DFT code, r²SCAN single point with electric field gradients (7 atoms, 3,750 k-points): 32 s on 16 vCPUs (Intel Xeon).", "Our DFT code, r²SCAN single point with electric field gradients on a coarser k-mesh as a check (7 atoms, 1,920 k-points): 84 s on 4 vCPUs (Intel Xeon).", "Our DFT code, r²SCAN single point (7 atoms, 810 k-points): 61 s on 4 vCPUs (Intel Xeon).", "Together these used 18 vCPU-minutes."]}}